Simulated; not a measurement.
{"formula": "Sr2MnO3Cl", "space_group": "P4/nmm", "property": "band gap", "method": {"name": "HSE06, without phonons or spin–orbit coupling", "program": "dft", "known_error": "In our tests on 44 magnetic insulators of 3d metals, HSE06 missed the measured gap, mostly an edge of absorption, by 0.7 eV on average, and was usually too wide."}, "notes": ["Those differ slightly, which adds to the error of any difference between the runs, and can by itself fail a check.", "The least direct gap is taken within one spin.", "HSE06's band edges were sought on its k-mesh, at points where the ground state's bands lie at or near their edges, and where its own levels pointed to a narrower gap. So a place that symmetry doesn't fix is usually taken from those bands, and is only rough.", "HSE06 can hold up moments and open a false gap in a compound that is really a metal, as many with one d electron or a mixed valence are.", "Coordinates of k are in the reciprocal axes of the conventional cell.", "The remaining notes are on the crystal's structure and ground state.", "r²SCAN+U can choose the wrong magnetic order, or give one to a crystal that really has none."], "caution": "The crystal's structure or ground state is in some doubt; see the notes after the results.", "values": {"band_gap_eV": 0.78, "gap_type": "indirect", "valence_top_at": "near k = (0.18, 0.18, 0)", "conduction_bottom_at": "Γ", "least_direct_gap_eV": 0.98, "least_direct_gap_at": "Γ", "sizes_of_the_largest_moments_within_atomic_spheres_μB": {"Mn": 3.28, "O": 0.15}}, "structure": {"origin_choice": 2, "cell": {"a": 3.874, "c": 14.71}, "sites": [["Sr", "2c", 0.25, 0.25, 0.0913], ["Sr", "2c", 0.25, 0.25, 0.3415], ["Mn", "2c", 0.25, 0.25, 0.79], ["O", "2c", 0.25, 0.25, 0.9256], ["O", "4f", 0.75, 0.25, 0.2297], ["Cl", "2c", 0.25, 0.25, 0.5767]], "relaxed_in": "r²SCAN+U (U = 1.7 eV on Mn)", "starting_structure": "a measured one from the Crystallography Open Database"}, "ground_state": {"method": "r²SCAN+U", "program": "dft", "energy_above_hull_meV_per_atom": 3, "band_gap_eV": 0.0, "magnetic_order": "ferromagnetic", "kind_of_order_is_decided_in_this_method": false}, "notes_on_the_results": {"notes": ["Both edges belong to the majority spin.", "The structure was relaxed as a metal's, since r²SCAN+U leaves it no gap.", "The remaining notes are on the crystal's structure and ground state.", "The magnetic order is undecided, since the lowest states are too close to rank with confidence.", "The Mn ions lie on a symmetry axis and, by a rough count from the net moment, may have their d level partly filled, and no run started from a Jahn–Teller distortion that alternates from ion to ion. So r²SCAN+U could have missed a gap that needs such a distortion, or an order of the orbitals or charges.", "The crystal comes out as a metal with its U, which suits insulators: a U favours moments, and an order of charges or orbitals that would open a gap can be missed."]}, "run_times": {"this_property": ["HSE06 single point with band energies, 2 runs (14 atoms, 98 k-points, bands at 5 k-points, spin-polarised): 68 to 78 s each on 16 vCPUs (AMD EPYC).", "PBEsol+U single point, 2 runs (14 atoms, 16 k-points, spin-polarised): 7 to 8 s each on 4 vCPUs (AMD EPYC).", "PBEsol+U search for the lowest filling of the orbitals (14 atoms, 16 k-points, spin-polarised, light settings): 14 s on 4 vCPUs (AMD EPYC).", "HSE06 single point with band energies (14 atoms, 98 k-points, bands at 5 k-points, spin-polarised): 4.0 min on 16 vCPUs (AMD EPYC).", "Together these used 1.7 vCPU-hours."]}}